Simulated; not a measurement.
{"formula": "C3H9B3Cl9N3Si3", "space_group": "R3c", "property": "effective masses", "method": {"name": "r²SCAN+rVV10 without spin–orbit coupling or phonons, as the bare bands' conductivity masses, averaged over each edge's carriers at 300 K", "program": "The DFT code and BoltzTraP2 26.3.1"}, "notes": ["A carrier's mass is the harmonic mean over directions.", "The distance to the next band is the least at one k-point, among the states within 0.1 eV of the edge.", "A density-of-states mass gives the effective density of states at 300 K, and can lie under the conductivity mass where a band isn't parabolic.", "Values are capped at 50 mₑ. A heavier mass is only rough, and the interpolation's noise can make it far too light.", "Coordinates of k are in the reciprocal axes of the conventional cell.", "The remaining notes are on the crystal's structure and ground state.", "In a crystal of molecules, the gap in r²SCAN+rVV10 was typically 35 to 45% narrower than by G₀W₀ in our tests."], "caution": "Some of these results are doubtful; see the notes after them.", "values": {"electron_mass_mₑ": 0.78, "electron_masses_by_direction_mₑ": {"in the ab plane": 0.75, "along c": 0.86}, "electron_density_of_states_mass_mₑ": 0.72, "effective_density_of_conduction_states_at_300_K_per_cm3": 1.5e+19, "conduction_bottom_at": "Γ", "distance_to_the_next_conduction_band_eV": 0.23, "hole_mass_mₑ": 49, "hole_masses_by_direction_mₑ": {"in the ab plane": "over 50", "along c": 19}, "hole_density_of_states_mass_mₑ": 21, "effective_density_of_valence_states_at_300_K_per_cm3": 2.5e+21, "valence_top_at": "zone-boundary point k = (0.5, 0.5, 0)", "distance_to_the_next_valence_band_eV": 0.0}, "structure": {"cell": {"a": 16.806, "c": 11.931}, "sites": [["Si", "18b", 0.0162, 0.2253, 0], ["B", "18b", 0.002, 0.0873, 0.8501], ["C", "18b", 0.0043, 0.1825, 0.8564], ["N", "18b", 0.0846, 0.002, 0.3493], ["H", "18b", 0.0627, 0.2362, 0.8098], ["H", "18b", 0.1455, 0.0038, 0.3509], ["H", "18b", 0.1553, 0.4303, 0.4891], ["Cl", "18b", 0.029, 0.3534, 0.007], ["Cl", "18b", 0.0967, 0.5355, 0.2403], ["Cl", "18b", 0.1947, 0.4338, 0.7629]], "relaxed_in": "r²SCAN+rVV10", "starting_structure": "a measured one from the Crystallography Open Database"}, "ground_state": {"method": "r²SCAN+rVV10", "program": "dft", "energy_above_hull_meV_per_atom": 59, "magnetic_order": "none"}, "notes_on_the_results": {"notes": ["Holes, whose edge lies at the zone-boundary point k = (0.5, 0.5, 0): 250 mₑ in the ab plane and 18.9 along c, with a harmonic mean of 49.2. Their density-of-states mass, with all bands and valleys, is 21.4 mₑ. At the edge's own wavevector, the next band lies 0.02 eV lower. Among the states within 0.1 eV of the edge, that vertical distance falls to zero.", "The remaining notes are on the crystal's structure and ground state.", "Its volume ends 7% smaller than in the measured structure from which it began. The calculation leaves out thermal and zero-point expansion."], "on_the_method": {"known_error": "We have no test on crystals of molecules or on bands as narrow as its holes', whose masses depend strongly on the functional, and whose real carriers often hop as small polarons."}}, "run_times": {"this_property": ["r²SCAN+rVV10 single point with band energies, 5 runs (60 atoms, 3×3×3 k-mesh): from 32 s (bands at 31 k-points) to 2.4 min (bands at 320 k-points) on 16 vCPUs, summing to 6.7 min.", "BoltzTraP2, band interpolation and Boltzmann transport (60 atoms, 10 bands, 83 irreducible k-points): 4 s on 4 vCPUs (AMD EPYC).", "Together these used 1.8 vCPU-hours."]}}